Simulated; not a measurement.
{"formula": "SnBr4·5H2O", "space_group": "C2/c", "property": "band gap under pressure", "method": {"name": "r²SCAN+rVV10, from cells of slightly less and more volume with the shape and atoms relaxed, at 0 K", "program": "dft", "known_error": "In our tests of r²SCAN on nine mostly stiff crystals without moments, the gap's dE/d ln V was on average 1.0 eV from the measured one and its dE/dP 7 meV per GPa, though a soft crystal's error per GPa can be many times that."}, "notes": ["Its molecules, chains or layers are only weakly bound to one another, so the modulus, and any slope per GPa, is rough.", "The slopes leave out spin–orbit coupling, which can change them.", "The remaining notes are on the crystal's structure and ground state.", "In a crystal of molecules, the gap in r²SCAN+rVV10 was typically 35 to 45% narrower than by G₀W₀ in our tests."], "caution": "Some of these results are doubtful; see the notes after them.", "structure": {"cell": {"a": 12.698, "b": 9.997, "c": 8.751, "beta": 105.6}, "sites": [["Sn", "4e", 0, 0.2397, 0.25], ["O", "4e", 0, 0.6924, 0.25], ["O", "8f", 0.075, 0.0724, 0.3894], ["O", "8f", 0.1354, 0.1097, 0.7038], ["H", "8f", 0.0312, 0.3665, 0.8388], ["H", "8f", 0.0917, 0.1885, 0.7172], ["H", "8f", 0.1059, 0.0781, 0.5067], ["H", "8f", 0.1103, -0.0047, 0.8362], ["H", "8f", 0.2108, 0.1406, 0.7378], ["Br", "8f", 0.1205, 0.4048, 0.447], ["Br", "8f", 0.1471, 0.2193, 0.098]], "relaxed_in": "r²SCAN+rVV10", "starting_structure": "a measured one from the Crystallography Open Database"}, "values": {"gap_slope_with_pressure_meV_per_GPa": 35.4, "gap_slope_with_log_volume_eV": -0.63, "least_direct_gap_slope_with_log_volume_eV": -0.63, "hydrostatic_bulk_modulus_GPa": 17.7}, "ground_state": {"method": "r²SCAN+rVV10", "program": "dft", "energy_above_hull_meV_per_atom": 0, "band_gap_eV": 2.81, "band_gap_with_spin_orbit_eV": 2.75, "magnetic_order": "none"}, "notes_on_the_results": {"notes": ["With 2% less and more volume (steps of 0.02 in ln V), and the shape and atoms relaxed, the pressure changes by +0.38 and −0.33 GPa, which is a bulk modulus of 17.7 GPa. Each 1% of volume changes a by 0.39%, b by 0.34% and c by 0.22%, and the angles too.", "The r²SCAN+rVV10 gap changes by +13 meV when squeezed and by −12 meV when stretched, so dE/d ln V is −0.63 eV and dE/dP is 35.4 meV per GPa.", "The gap stays direct, so the least direct gap has nearly the same slope.", "A slope of under 1 eV in the volume is within the method's error, so even its sign is unsure."]}, "run_times": {"this_property": ["r²SCAN+rVV10 relaxation in a fixed cell, 9 runs (40 atoms, 84 k-points): from 10 s (2 steps) to 60 s (5 steps) on 16 vCPUs, summing to 4.4 min.", "r²SCAN+rVV10 single point with band energies, 3 runs (40 atoms, 18 k-points, bands at 50 k-points): 20 to 24 s each on 16 vCPUs (Intel Xeon), summing to 68 s.", "Together these used 89 vCPU-minutes."]}}